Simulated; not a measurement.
{"formula": "Sr3CaAu6Sn4", "space_group": "R-3m", "property": "Mössbauer parameters", "of": {"nucleus": "197Au"}, "method": {"name": "r²SCAN", "program": "dft", "known_error": "Those of linear gold(I) were 11 to 38% too small, and those of square-planar gold(III) up to 1.9 mm/s off, most of all where the measured one is near zero."}, "notes": ["Spin–orbit coupling is left out, which can move the gradients at and beside Au and Sn. In our tests it moved some heavy elements' by next to nothing, and Bi's in Bi₂Se₃ by over half.", "The line was fitted to shifts from −1.47 to +2.45 mm/s, so one outside that range may be further off."], "caution": "Some of these results are doubtful; see the notes after them.", "structure": {"cell": {"a": 4.891, "c": 49.95}, "sites": [["Sr", "3a", 0, 0, 0], ["Sr", "6c", 0, 0, 0.0792], ["Ca", "3b", 0, 0, 0.5], ["Au", "6c", 0, 0, 0.1439], ["Au", "6c", 0, 0, 0.2943], ["Au", "6c", 0, 0, 0.4382], ["Sn", "6c", 0, 0, 0.2047], ["Sn", "6c", 0, 0, 0.3771]], "relaxed_in": "r²SCAN", "starting_structure": "a calculated one, made by putting other elements into a structure from the Materials Project or the Crystallography Open Database and relaxing it with the learned potential PET-OMat"}, "values": {"sites": {"Au1": {"isomer_shift_mm_per_s": null, "quadrupole_splitting_mm_per_s": 0.2, "Vzz_1e21_V_per_m2": 1.92, "asymmetry": 0, "Vzz_axis": "along c (along its bonds to Sn and Sr)"}, "Au2": {"isomer_shift_mm_per_s": null, "quadrupole_splitting_mm_per_s": 4.22, "Vzz_1e21_V_per_m2": 39.8, "asymmetry": 0, "Vzz_axis": "along c"}, "Au3": {"isomer_shift_mm_per_s": null, "quadrupole_splitting_mm_per_s": -1.21, "Vzz_1e21_V_per_m2": -11.4, "asymmetry": 0, "Vzz_axis": "along c (along its bonds to Ca and Sn)"}}}, "ground_state": {"method": "r²SCAN", "program": "dft", "energy_above_hull_meV_per_atom": 34, "magnetic_order": "none"}, "notes_on_the_results": {"notes": ["The parameters are for atoms at rest. Velocities are for the γ ray of 77.3 keV. The splitting has the sign of eQVzz, for the ground level's tabulated quadrupole moment Q of +547 mb (Stone, IAEA, INDC(NDS)-0833, 2021). A site's number counts its element's sites in the structure's order.", "At Au1 the isomer shift comes out as +3.90 mm/s.", "At Au1, a coarser mesh of k-points changes the quadrupole splitting by 0.03 mm/s.", "At Au2 the isomer shift comes out as +3.79 mm/s.", "At Au3 the isomer shift comes out as +4.46 mm/s.", "By Löwdin's projections in the DFT code, Au1's d orbitals hold 9.68 electrons, and dxy + dx²−y² − (dxz + dyz)/2 − dz² is −0.01, with z along the axis of Vzz; Au2's d orbitals hold 9.67 electrons, and dxy + dx²−y² − (dxz + dyz)/2 − dz² is −0.07, with z along the axis of Vzz; Au3's d orbitals hold 9.69 electrons, and dxy + dx²−y² − (dxz + dyz)/2 − dz² is 0.00, with z along the axis of Vzz. These counts move charge from anions to cations, so they compare only between sites with like neighbours, and to about 0.03 electron. A positive imbalance makes Vzz more positive, but uneven p orbitals, which aren't counted, often outweigh it.", "The isomer shift is against a source in Pt, from the density at the nucleus by a straight line that is fitted to the measured shifts of 12 sites. It misses those by nearly a fifth of their range, so the shift isn't given as a value."]}, "run_times": {"this_property": ["r²SCAN single point with electric field gradients (14 atoms, 675 k-points): 1.7 min on 4 vCPUs (Intel Xeon).", "r²SCAN single point with electric field gradients on a coarser k-mesh as a check (14 atoms, 256 k-points): 44 s on 4 vCPUs (Intel Xeon).", "r²SCAN single point (14 atoms, 256 k-points): 35 s on 4 vCPUs (AMD EPYC).", "Together these used 12 vCPU-minutes."]}}